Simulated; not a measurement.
{"formula": "Ta3Mo2Au", "space_group": "P4/mmm", "property": "orbital make-up of the electronic states", "method": {"name": "r²SCAN, with Löwdin's projections of the states", "program": "our DFT code", "known_error": "In our tests on 61 crystals, our DFT code and VASP agreed within 0.05 eV on a centre and 1 point on a share nine times in ten, but another choice of orbitals often changes a share by 10 to 60% of itself, and typically moves a centre by 0.1 eV, or by 0.3 for an early metal's d and 0.7 for a metal's p."}, "notes": ["Our DFT code projects the states on free atoms' orbitals, made orthogonal by Löwdin's method, and our own script averages over energy, so counts and shares are approximate.", "A shell's centre is the mean energy of the middle 80% of its filled states, over all its element's atoms, and its marks are the means around their 10% and 90% points. Its count includes its share of the bonds, so a formally empty shell has one too.", "Energies are from the Fermi level, and states are counted down to −12 eV, or −17 for Ta 5d and Mo 4d. A shell may have gaps between its marks, so its centre is a mean and needn't be a level. Weight in a distant band can pull a mark far out, and the centre too.", "Densities of states are of both spins, and are converged to about 5%, except beside narrow peaks and in dips. Those at the Fermi level are averaged over about 0.1 eV, so beside a steep edge they take in its tail.", "The rest of the states lies in shells that aren't named, such as most elements' outer s, or in no orbital, as between the atoms. Most metals' empty p shells aren't projected on, so their neighbours' counts and shares take in part of that weight.", "These states are calculated without spin–orbit coupling, which would split Au 5d and Ta 5d."], "values": {"filled_shells": {"Ta 5d": {"electrons_per_atom": 3.9, "centre_eV": -2.39, "lower_mark_eV": -5.2, "upper_mark_eV": -0.5}, "Mo 4d": {"electrons_per_atom": 5.4, "centre_eV": -2.24, "lower_mark_eV": -4.2, "upper_mark_eV": -0.7}, "Au 5d": {"electrons_per_atom": 9.5, "centre_eV": -5.66, "lower_mark_eV": -6.6, "upper_mark_eV": -3.4}}, "states_at_the_fermi_level_per_eV_per_atom": 0.95, "mean_states_per_eV_per_atom_in_ranges_from_the_fermi_level": {"−1.5 to 0 eV": 0.89, "−0.3 to 0 eV": 0.81, "0 to 0.3 eV": 0.88, "0 to 1.5 eV": 0.56}, "shares_at_the_fermi_level_percent": {"Ta 5d": 54, "Mo 4d": 24, "Au 5d": 6, "the rest": 17}, "states_at_the_fermi_level_per_eV_per_atom_of_its_element": {"Ta 5d": 1.02, "Mo 4d": 0.69, "Au 5d": 0.32}}, "structure": {"cell": {"a": 3.276, "c": 9.531}, "sites": [["Ta", "1a", 0, 0, 0], ["Ta", "2g", 0, 0, 0.3214], ["Mo", "2h", 0.5, 0.5, 0.1696], ["Au", "1d", 0.5, 0.5, 0.5]], "relaxed_in": "r²SCAN", "starting_structure": "a calculated one from the Alexandria database"}, "ground_state": {"method": "r²SCAN", "program": "our DFT code", "energy_above_hull_meV_per_atom": 61, "magnetic_order": "none"}, "notes_on_the_results": {"notes": ["Within 1.5 eV of the Fermi level the density of states, per eV and atom and averaged over about 0.1 eV, is highest (1.28) at −1.30 eV. Within 1.5 eV of the Fermi level it is lowest (0.30) at +0.45 eV."]}, "run_times": {"this_property": ["Our DFT code, r²SCAN single point with density of states (6 atoms, 484 k-points, 2,800-point k-mesh for the density of states): 15 s on 4 vCPUs (AMD EPYC)."]}}